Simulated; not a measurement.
{"material": "amorphous SiO₂/largely crystalline HfO₂ with an oxide layer of 75% B and 25% Sm", "family": "dipole layers between amorphous silica and largely crystalline hafnia", "design": {"dopant": "Sm", "codopant": "B", "share": 75}, "added_cations_1e14_per_cm2": {"B": 5.44, "Sm": 1.81}, "method": "Learned potentials made this structure. NEP89 quenched the two films, and PET-MAD relaxed them, and then, with every mass set to 25 u, melted the middle of the stack at 5000 K, held it at 3200 K for 4.5 ps, cooled it to 1400 K in 9 ps and then to 100 K, and relaxed it. r²SCAN in our DFT code at 500 eV (PAW, Γ point, dipole correction) then relaxed it for up to 12 steps, towards 0.12 eV/Å. Atoms tagged 0 stayed where the potentials put them, and those tagged 2 moved as one body. The undoped stacks' and crystalline oxides' values were calculated beforehand in our DFT code, with the same PAW files. A threshold shift is the vacuum step of a blank, which is the same stack with a layer of HfO₂, less this stack's. The learned potential is poor for open 4f shells, so it melted Y in place of Sm, and only the DFT relaxation tells the two apart. There Sm is trivalent, with its 4f electrons held in the core, so their levels are left out of the gap.", "check_against_measurements": "This method missed its check: for six elements, differences between mean shifts were 0.32 V off, where 0.25 was allowed and predicting no change gives 0.44. That supports a large change's direction, and not its size. The other quantities are unchecked. No measured shift was compared for B. No measured shift was compared for Sm.", "limits": "There is no silicon channel, gate metal or fixed charge, and the layer was put at the interface by hand. The potentials have no explicit long-range electrostatics. PET-MAD's energies favour large dipoles more than r²SCAN's do, so it probably exaggerates differences between layers. The slab's free faces can set its gap. The melt's height is fixed by an assumed volume for each oxide, which the added thickness mostly repeats.", "note": "This is one small glass. Its step scatters from glass to glass by 0.6 to 1.2 V, depending on the layer, so only the mean of many is a prediction. A state's shares are as our DFT code divides it among the atoms, and another division would give other shares.", "caution": "Some of these results are doubtful; see the notes after them.", "zero_of_the_shifts": "The blank only adds HfO₂ to HfO₂, which should shift nothing, yet its vacuum step lies 0.26 ± 0.05 V from that of the stack with no layer, for an unknown cause. So the zero of these shifts is unsure by about that much, and those from the blank were mostly more negative than the measured ones. This layer's mean shift is negative from the blank and positive from the stack with no layer, so the calculation doesn't show which way it moves a threshold.", "threshold_shift_of_all_cells_V": {"mean": -0.208, "standard_error": 0.078, "cells": 127, "mean_from_the_stack_with_no_layer": 0.052}, "r2SCAN": {"vacuum_step_hafnia_less_silica_eV": -1.173, "slab_gap_eV": 3.511, "highest_filled_state_shares": {"Si": 0.0, "O": 0.94, "Hf": 0.06, "B": 0.0, "Sm": 0.0}, "lowest_empty_state_shares": {"Si": 0.0, "O": 0.38, "Hf": 0.62, "B": 0.0, "Sm": 0.0}, "threshold_shift_V": 0.013, "largest_force_left_eV_per_angstrom": 0.1, "dopants": {"B": {"effective_coordination_number": 2.96, "oxygen_bond_angstrom": 1.373, "share_of_its_oxygens_on_Si": 0.21, "share_of_its_oxygens_on_Hf": 0.64}, "Sm": {"effective_coordination_number": 4.53, "oxygen_bond_angstrom": 2.297, "share_of_its_oxygens_on_Si": 0.62, "share_of_its_oxygens_on_Hf": 0.5}}, "Si_O_Si_bridges": 40, "oxygens_on_one_Si": 15, "O_O_bonds": 0}, "structure_from_the_learned_potentials": {"cell_angstrom": [10.5, 10.5, 29.0], "elements": "Si Si O O Si O Si O Si Si O O O O O O Si O O Si O O Si O O O O O Si O O O O Si O O Si Si O O Si O Si Si O O Si Si O O O O O O Si O O O O O O O Si O O Si O Si Si O O Si O O O O O O Hf O Hf O O O Hf O O O O O O O Hf O O Hf O O O Hf O Hf Hf Hf Hf O Hf O Hf Hf O Hf O O O O O Hf O O Hf Hf O O Hf Hf O O O O O O O O O Hf Hf O O O Hf O Hf Hf B B O Sm O O O O B O B B O Sm B O O O O O", "tags": "01010000111000011101111001001111111001100001110001010110001110011110111022211112211121111122122211112122122121122121211221212111121112221121111211111111111111111111", "positions_angstrom": [[4.026, 0.804, 6.073], [0.63, 4.704, 18.897], [7.85, 9.579, 5.227], [7.729, 7.047, 9.731], [6.425, 9.243, 5.985], [7.815, 1.216, 8.441], [9.622, 6.257, 5.902], [5.628, 2.714, 8.72], [3.593, 4.414, 11.542], [1.793, 2.042, 10.972], [0.086, 5.794, 11.536], [0.784, 2.546, 5.382], [5.471, 4.987, 5.434], [0.204, 5.222, 5.202], [9.85, 6.064, 7.521], [6.312, 8.739, 11.386], [6.672, 1.76, 9.542], [1.89, 9.748, 9.249], [6.724, 6.075, 7.494], [7.646, 5.644, 8.924], [9.087, 4.792, 9.188], [2.964, 2.825, 11.828], [10.441, 4.245, 12.05], [9.876, 7.841, 5.555], [8.093, 5.905, 5.393], [5.762, 0.595, 10.294], [2.8, 4.302, 5.322], [1.184, 4.244, 7.395], [7.745, 8.27, 10.753], [7.467, 2.485, 10.729], [1.397, 6.115, 9.383], [2.188, 1.865, 9.398], [1.216, 3.224, 19.43], [5.019, 4.189, 8.918], [3.823, 4.347, 9.965], [3.598, 0.368, 7.607], [8.024, 10.09, 8.351], [1.426, 6.505, 10.999], [5.251, 4.118, 15.146], [4.524, 2.376, 5.917], [1.084, 0.961, 5.685], [5.212, 10.276, 5.601], [9.383, 9.387, 5.797], [8.043, 2.62, 12.239], [0.859, 4.156, 13.362], [3.8, 9.421, 11.044], [1.238, 4.073, 5.783], [2.177, 0.593, 8.395], [4.113, 4.438, 7.574], [4.815, 4.411, 12.506], [6.049, 7.687, 5.586], [2.645, 5.731, 11.715], [2.629, 0.649, 5.205], [8.278, 9.532, 9.857], [7.564, 7.649, 16.26], [6.734, 9.429, 7.587], [9.28, 9.691, 7.402], [1.032, 0.646, 7.273], [6.315, 4.928, 9.56], [0.544, 3.092, 11.01], [1.505, 8.123, 11.238], [10.432, 10.447, 5.104], [4.257, 4.004, 6.017], [8.872, 4.028, 12.315], [8.69, 7.779, 12.004], [2.215, 9.549, 10.815], [1.68, 0.47, 11.518], [0.467, 5.274, 8.415], [5.281, 10.003, 11.418], [6.922, 2.517, 13.345], [5.438, 1.441, 15.47], [6.55, 6.152, 5.9], [5.497, 9.75, 23.084], [7.963, 8.331, 21.742], [2.948, 9.873, 23.197], [8.917, 9.786, 13.102], [9.127, 1.656, 19.079], [0.681, 0.562, 17.105], [1.385, 1.209, 15.374], [10.47, 9.901, 23.24], [9.799, 1.327, 22.887], [4.054, 9.695, 19.047], [0.228, 8.233, 21.159], [6.767, 4.253, 18.151], [9.566, 4.664, 22.754], [2.764, 1.222, 18.365], [6.496, 7.25, 17.431], [2.924, 10.416, 15.676], [2.498, 2.818, 15.052], [0.275, 4.768, 21.149], [3.059, 6.531, 23.125], [7.987, 4.479, 21.57], [2.551, 9.803, 17.62], [0.562, 2.99, 23.034], [8.432, 6.356, 23.215], [6.719, 9.935, 21.514], [6.668, 9.998, 19.453], [5.447, 4.803, 21.184], [8.997, 6.893, 19.815], [1.324, 4.453, 15.234], [5.527, 1.274, 21.279], [5.203, 8.007, 18.856], [4.202, 8.213, 22.636], [1.892, 2.986, 21.508], [7.904, 0.54, 18.154], [2.715, 8.24, 21.221], [1.604, 9.936, 21.591], [8.215, 1.964, 16.475], [4.254, 1.027, 22.888], [0.586, 1.317, 18.975], [1.244, 6.242, 19.296], [9.624, 8.006, 22.792], [0.372, 6.416, 23.096], [5.357, 8.28, 20.949], [2.792, 4.778, 21.281], [6.439, 6.38, 19.673], [5.78, 1.717, 23.896], [6.282, 2.96, 16.502], [0.297, 1.19, 21.176], [8.65, 2.936, 23.596], [6.928, 6.305, 21.698], [5.048, 4.664, 19.173], [8.038, 0.846, 22.166], [4.111, 3.063, 19.796], [4.322, 4.914, 22.79], [8.056, 5.878, 18.451], [9.582, 4.594, 18.497], [4.41, 3.921, 17.26], [3.94, 6.346, 18.752], [3.478, 2.991, 22.959], [7.099, 9.084, 15.721], [1.364, 4.807, 17.359], [9.99, 7.885, 14.053], [5.55, 6.743, 23.072], [2.732, 1.122, 21.367], [1.685, 6.44, 21.527], [4.548, 1.219, 19.343], [1.236, 6.655, 15.232], [6.01, 4.269, 23.576], [9.211, 1.515, 12.518], [2.478, 6.609, 17.284], [1.258, 8.18, 17.533], [10.297, 8.173, 19.006], [6.839, 2.784, 22.657], [8.448, 5.388, 15.185], [9.017, 2.964, 15.976], [8.947, 7.213, 17.087], [5.121, 9.938, 15.051], [1.196, 9.892, 19.488], [7.517, 6.381, 15.167], [3.872, 8.232, 17.021], [9.764, 5.606, 14.892], [9.633, 0.444, 13.222], [0.25, 0.502, 13.991], [9.204, 8.458, 13.064], [10.497, 6.825, 14.72], [9.131, 9.542, 18.323], [4.826, 2.533, 13.53], [4.27, 4.491, 16.018], [3.279, 5.389, 15.726], [6.025, 1.593, 18.049], [8.161, 4.102, 15.678], [10.349, 2.942, 15.761], [5.104, 0.103, 12.935]]}, "structure_after_r2SCAN": {"cell_angstrom": [10.5, 10.5, 29.0], "elements": "Si Si O O Si O Si O Si Si O O O O O O Si O O Si O O Si O O O O O Si O O O O Si O O Si Si O O Si O Si Si O O Si Si O O O O O O Si O O O O O O O Si O O Si O Si Si O O Si O O O O O O Hf O Hf O O O Hf O O O O O O O Hf O O Hf O O O Hf O Hf Hf Hf Hf O Hf O Hf Hf O Hf O O O O O Hf O O Hf Hf O O Hf Hf O O O O O O O O O Hf Hf O O O Hf O Hf Hf B B O Sm O O O O B O B B O Sm B O O O O O", "tags": "01010000111000011101111001001111111001100001110001010110001110011110111022211112211121111122122211112122122121122121211221212111121112221121111211111111111111111111", "positions_angstrom": [[4.026, 0.804, 6.073], [0.56, 4.512, 18.84], [7.85, 9.579, 5.227], [7.808, 7.034, 9.713], [6.425, 9.243, 5.985], [7.815, 1.216, 8.441], [9.622, 6.257, 5.902], [5.628, 2.714, 8.72], [3.622, 4.459, 11.552], [1.823, 2.048, 10.956], [0.1, 5.779, 11.535], [0.784, 2.546, 5.382], [5.471, 4.987, 5.434], [0.204, 5.222, 5.202], [9.85, 6.064, 7.521], [6.332, 8.692, 11.342], [6.671, 1.757, 9.542], [1.886, 9.752, 9.25], [6.724, 6.075, 7.494], [7.708, 5.631, 8.906], [9.171, 4.781, 9.189], [2.992, 2.86, 11.78], [10.46, 4.226, 12.037], [9.876, 7.841, 5.555], [8.093, 5.905, 5.393], [5.774, 0.589, 10.322], [2.8, 4.302, 5.322], [1.184, 4.244, 7.395], [7.783, 8.261, 10.73], [7.457, 2.498, 10.725], [1.406, 6.12, 9.377], [2.207, 1.871, 9.385], [1.053, 3.03, 19.433], [5.057, 4.206, 8.905], [3.905, 4.426, 9.985], [3.598, 0.368, 7.607], [8.024, 10.09, 8.351], [1.428, 6.512, 10.99], [5.243, 4.006, 15.244], [4.524, 2.376, 5.917], [1.084, 0.961, 5.685], [5.212, 10.276, 5.601], [9.383, 9.387, 5.797], [8.054, 2.574, 12.23], [0.877, 4.142, 13.35], [3.822, 9.387, 10.999], [1.238, 4.073, 5.783], [2.177, 0.593, 8.395], [4.113, 4.438, 7.574], [4.796, 4.45, 12.577], [6.049, 7.687, 5.586], [2.655, 5.761, 11.713], [2.629, 0.649, 5.205], [8.292, 9.538, 9.852], [7.624, 7.64, 16.515], [6.734, 9.429, 7.587], [9.28, 9.691, 7.402], [1.032, 0.646, 7.273], [6.392, 4.897, 9.537], [0.558, 3.074, 11.004], [1.51, 8.13, 11.236], [10.432, 10.447, 5.104], [4.257, 4.004, 6.017], [8.907, 3.962, 12.333], [8.759, 7.835, 11.978], [2.232, 9.548, 10.808], [1.746, 0.483, 11.523], [0.467, 5.274, 8.415], [5.297, 9.95, 11.408], [6.955, 2.481, 13.36], [5.389, 1.317, 15.534], [6.55, 6.152, 5.9], [5.361, 9.551, 23.14], [7.826, 8.131, 21.797], [2.811, 9.674, 23.253], [8.809, 9.737, 13.306], [8.91, 1.452, 18.964], [0.548, 0.406, 17.141], [1.283, 1.121, 15.444], [10.334, 9.702, 23.296], [9.662, 1.128, 22.943], [3.905, 9.537, 19.132], [0.105, 8.031, 21.223], [6.646, 4.06, 18.298], [9.429, 4.465, 22.81], [2.646, 1.076, 18.4], [6.462, 7.09, 17.504], [2.803, 10.313, 15.724], [2.42, 2.712, 15.101], [0.167, 4.534, 21.269], [2.922, 6.332, 23.18], [7.85, 4.28, 21.626], [2.421, 9.674, 17.697], [0.426, 2.791, 23.089], [8.295, 6.157, 23.271], [6.582, 9.736, 21.57], [6.539, 9.686, 19.436], [5.319, 4.615, 21.242], [8.883, 6.632, 19.951], [1.284, 4.365, 15.236], [5.39, 1.075, 21.334], [5.155, 7.921, 18.932], [4.066, 8.014, 22.691], [1.755, 2.787, 21.564], [7.736, 0.206, 18.046], [2.578, 8.041, 21.277], [1.467, 9.737, 21.646], [8.124, 1.953, 16.451], [4.117, 0.828, 22.944], [0.331, 1.116, 19.032], [1.116, 6.012, 19.376], [9.488, 7.806, 22.848], [0.235, 6.217, 23.152], [5.217, 8.107, 21.014], [2.656, 4.579, 21.336], [6.307, 6.219, 19.734], [5.643, 1.518, 23.951], [6.211, 2.826, 16.621], [0.132, 1.007, 21.213], [8.513, 2.737, 23.652], [6.792, 6.106, 21.753], [4.902, 4.54, 19.242], [7.901, 0.647, 22.222], [3.99, 2.911, 19.842], [4.185, 4.715, 22.845], [7.962, 5.669, 18.557], [9.508, 4.417, 18.456], [4.302, 3.825, 17.322], [3.841, 6.253, 18.798], [3.342, 2.792, 23.014], [7.243, 9.207, 16.268], [1.332, 4.691, 17.358], [10.043, 7.84, 14.026], [5.414, 6.544, 23.127], [2.596, 0.923, 21.422], [1.549, 6.241, 21.582], [4.394, 1.075, 19.388], [1.257, 6.598, 15.235], [5.874, 4.07, 23.631], [9.157, 1.388, 12.438], [2.469, 6.502, 17.288], [1.2, 8.0, 17.63], [10.21, 7.928, 19.1], [6.703, 2.584, 22.712], [8.455, 5.443, 15.279], [8.933, 2.972, 16.013], [8.966, 7.096, 17.317], [4.999, 9.778, 15.143], [1.095, 9.723, 19.546], [7.612, 6.534, 15.263], [3.834, 8.156, 17.031], [9.76, 5.591, 14.912], [9.559, 0.392, 13.256], [0.203, 0.492, 13.982], [9.204, 8.444, 13.106], [10.529, 6.781, 14.706], [9.072, 9.383, 18.605], [4.799, 2.454, 13.524], [4.224, 4.383, 16.07], [3.257, 5.289, 15.73], [5.916, 1.37, 18.102], [8.121, 4.183, 15.805], [10.263, 2.906, 15.764], [5.106, -0.009, 12.946]]}, "notes_on_the_results": {"known_limit": "Where our DFT code holds a lanthanide's 4f shell in the core, it uses pslibrary's PAW files with an added f projector. That projector was set by agreement with VASP, so a repeat in VASP isn't wholly independent. "}, "run_times": ["melt and quench of 2 cells with the learned potential PET-MAD, 64 runs (164 atoms): 2,184 to 7,458 s each on 4 vCPUs (AMD EPYC, Intel Xeon).", "r²SCAN relaxation in our DFT code, 128 runs (164 atoms): 127 to 865 s each on 16 vCPUs (AMD EPYC, Intel Xeon).", "HSE06 single point in our DFT code, 4 runs (164 atoms): 640 to 742 s each on 16 vCPUs (AMD EPYC, Intel Xeon)."]}